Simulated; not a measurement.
{"formula": "Cd4Te3S", "space_group": "Pmm2", "property": "point defect", "of": {"defect": "Te on S's site"}, "method": {"name": "r²SCAN+rVV10 supercell at one k-point, searched from several starting structures in PBEsol, corrected for its size, and set against HSE06's band edges", "program": "VASP 6.6.1, with our DFT code for the band edges and the permittivity, and pydefect 0.10.1 for the correction", "known_error": "This sort of defect wasn't checked systematically, but donors' levels deeper than 0.1 eV were 0.4 eV from measured ones on average, and anion vacancies' 0.6 eV; formation energies were 0.5 eV off for Schottky and Frenkel pairs, nearly all in halides, and a like calculation of neutral oxygen vacancies was 0.8 eV off."}, "notes": ["Charges from +2 to −2 were calculated, in a supercell of 48 atoms whose images lie 11.0 Å apart. There, at one mean-value k-point, away from Γ, VASP relaxed 17 defect structures with PBEsol, and then, with r²SCAN+rVV10, the best at each charge that the defect held. A relaxation stops, often at its first step in the second functional, once it is predicted to gain under 4 meV more in the first or 8 meV in the second, and that gain is counted. One that runs out of steps may have up to 50 meV left. The size correction (after Kumagai and Oba) uses a static permittivity of 10.3 to 10.6 by axis.", "An electron that might trap itself beside it wasn't sought. Only the nearest neighbours are listed, so longer bonds may be left out.", "The remaining notes are on the crystal's structure and ground state.", "Without spin–orbit coupling, a narrow gap in r²SCAN+rVV10 of a compound of Sb, Te, Hg or Tl can be too wide as well as too narrow.", "With spin–orbit coupling a gap in r²SCAN+rVV10 is usually too narrow, so it needn't be nearer the real one than the gap without."], "caution": "Some of these results are doubtful; see the notes after them.", "structure": {"cell": {"a": 4.493, "b": 9.017, "c": 6.305}, "sites": [["Cd", "1a", 0, 0, 0], ["Cd", "1b", 0, 0.5, 0.0561], ["Cd", "2h", 0.5, 0.2697, 0.4989], ["Te", "1c", 0.5, 0, 0.2673], ["Te", "2g", 0, 0.2628, 0.7653], ["S", "1d", 0.5, 0.5, 0.2623]], "relaxed_in": "r²SCAN+rVV10", "starting_structure": "a calculated one, made by putting other elements into a structure from the Materials Project or the Crystallography Open Database and relaxing it with the learned potential PET-OMat"}, "values": {"host_band_gap_eV": 1.35, "stable_charges": [0], "transition_levels": [], "formation_energy_with_fermi_level_at_valence_band_top_eV": {"0": -0.13}, "formation_energy_with_fermi_level_in_mid_gap_eV": -0.13, "growth_for_these_energies": {"favours_the_defect": "most", "chemical_potentials_from_elements_at_0_K_eV": {"Te": 0.0, "S": -0.54}, "in_equilibrium_with": ["the phases into which the crystal would decompose, in its place", "solid CdS from the Materials Project", "solid CdTe from the Materials Project"]}}, "ground_state": {"method": "r²SCAN+rVV10", "program": "our DFT code", "energy_above_hull_meV_per_atom": 21, "magnetic_order": "none"}, "notes_on_the_results": {"notes": ["Its formation energy is below zero at every Fermi level, so either the crystal takes up this defect in bulk, or a competing phase that would limit it isn't listed.", "Aligned by the mean electrostatic potential, HSE06's valence-band top lies 0.23 eV below r²SCAN+rVV10's, and its conduction-band bottom 0.21 eV above r²SCAN+rVV10's, whose gap is 0.91 eV with the supercell's settings. These values leave out spin–orbit coupling, which narrows the ground state's gap by 0.18 eV. Unless it is said below, a deep level stays put while those edges move, so its depth changes by that edge's shift.", "The defect is neutral at every Fermi level, with no level in the gap.", "At a charge of 0, it has 4 Cd at 2.79 to 2.82 Å, where S had 4 Cd at 2.56 to 2.60 Å.", "These energies put the crystal 21 meV per atom above its competing phases of other formulas, which is within the functional's error, so it is taken as level with them, which narrows the chemical potentials' range or fixes them.", "With the Fermi level at the valence-band top, the formation energy is 1.63 eV at a charge of +2. By these runs that charge is never stable, and in a larger cell the defect may not keep it.", "The remaining notes are on the crystal's structure and ground state.", "Another structure of this formula, one from Alexandria in space group Pmn2_1, lies 7 meV per atom below the crystal."]}, "run_times": {"this_property": ["Our DFT code, r²SCAN single point, 2 runs (8 atoms): 12 s (140 k-points) and 21 s (36 k-points) on 4 vCPUs (AMD EPYC).", "Our DFT code, r²SCAN single point with band energies, 4 runs (8 atoms): from 11 s (96 k-points, bands at 4 k-points) to 65 s (96 k-points, bands at 108 k-points) on 4 vCPUs, summing to 2.3 min.", "Our DFT code, HSE06 single point (8 atoms, 72 k-points): 81 s on 16 vCPUs (AMD EPYC).", "Our DFT code, r²SCAN DFPT Γ-point phonons, permittivity and Born charges with their ground state (8 atoms, 96 k-points, 350-point k-mesh for the density and further k-points of its own for the field's response): 9.9 min on 4 vCPUs (Intel Xeon Platinum 8488C).", "pydefect, finite-size charge corrections, 14 runs: 2 to 3 s each on 4 vCPUs (AMD EPYC), summing to 29 s.", "Its runs, timed or not, include those on the perfect crystal, and any on an element, but not those behind its hull of competing phases."]}}